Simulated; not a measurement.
{"formula": "CaIn12Sn6", "space_group": "R-3", "property": "orbital make-up of the electronic states", "method": {"name": "r²SCAN, with Löwdin's projections of the states", "program": "our DFT code", "known_error": "In our tests on 61 crystals, our DFT code and VASP agreed within 0.05 eV on a centre and 1 point on a share nine times in ten, but another choice of orbitals often changes a share by 10 to 60% of itself, and typically moves a centre by 0.1 eV, or by 0.3 for an early metal's d and 0.7 for a metal's p."}, "notes": ["Our DFT code projects the states on free atoms' orbitals, made orthogonal by Löwdin's method, and our own script averages over energy, so counts and shares are approximate.", "A shell's centre is the mean energy of the middle 80% of its filled states, over all its element's atoms, and its marks are the means around their 10% and 90% points. Its count includes its share of the bonds, so a formally empty shell has one too.", "Energies are from the Fermi level, and states are counted down to −17 eV. A shell may have gaps between its marks, so its centre is a mean and needn't be a level. Weight in a distant band can pull a mark far out, and the centre too.", "Densities of states are of both spins, and are converged to about 5%, except beside narrow peaks and in dips. Those at the Fermi level are averaged over about 0.1 eV, so beside a steep edge they take in its tail.", "The rest of the states lies in shells that aren't named, such as most elements' outer s, or in no orbital, as between the atoms. Most metals' empty p shells aren't projected on, so their neighbours' counts and shares take in part of that weight.", "The empty d shell of Ca is projected on for the shares, and not for the counts.", "The d shell of Ca is wide enough to take in part of the neighbours' states, so its weight at the Fermi level can be too high.", "These states are calculated without spin–orbit coupling, which would split In 5p and Sn 5p.", "The remaining notes are on the crystal's structure and ground state.", "r²SCAN puts grey tin, the reference for Sn, about 0.1 eV per atom too far below white tin, the metal (against the real difference in Mehl et al., arXiv:2010.07168). So a metal's formation energy can be about 0.1 eV too high for each Sn atom, as our fit to measured intermetallics also finds, with a wide scatter. That changes its energy above the hull only where elemental Sn is a competing phase."], "values": {"filled_shells": {"In 5s": {"electrons_per_atom": 1.3, "centre_eV": -4.85, "lower_mark_eV": -8.4, "upper_mark_eV": -1.2}, "In 5p": {"electrons_per_atom": 1.8, "centre_eV": -3.41, "lower_mark_eV": -8.2, "upper_mark_eV": -0.5}, "Sn 5s": {"electrons_per_atom": 1.5, "centre_eV": -6.8, "lower_mark_eV": -9.4, "upper_mark_eV": -2.2}, "Sn 5p": {"electrons_per_atom": 2.5, "centre_eV": -2.71, "lower_mark_eV": -6.8, "upper_mark_eV": -0.5}}, "states_at_the_fermi_level_per_eV_per_atom": 0.45, "mean_states_per_eV_per_atom_in_ranges_from_the_fermi_level": {"−1.5 to 0 eV": 0.49, "−0.3 to 0 eV": 0.47, "0 to 0.3 eV": 0.45, "0 to 1.5 eV": 0.48}, "shares_at_the_fermi_level_percent": {"In 5p": 44, "Sn 5p": 27, "In 5s": 15, "Sn 5s": 6, "Ca 3d": 5, "the rest": 2}, "states_at_the_fermi_level_per_eV_per_atom_of_its_element": {"Ca 3d": 0.43, "In 5s": 0.11, "In 5p": 0.32, "Sn 5s": 0.084, "Sn 5p": 0.39}}, "structure": {"cell": {"a": 10.38, "c": 17.175}, "sites": [["Ca", "3a", 0, 0, 0], ["In", "18f", -0.0019, 0.1742, 0.1716], ["In", "18f", 0.0853, 0.2137, 0.4227], ["Sn", "18f", 0.0216, 0.475, 0.3535]], "relaxed_in": "r²SCAN", "starting_structure": "a calculated one from the Alexandria database"}, "ground_state": {"method": "r²SCAN", "program": "our DFT code", "energy_above_hull_meV_per_atom": 89, "magnetic_order": "none"}, "notes_on_the_results": {"notes": ["Within 1.5 eV of the Fermi level the density of states, per eV and atom and averaged over about 0.1 eV, is highest (0.56) at +0.75 eV. Within 1.5 eV of the Fermi level it is lowest (0.42) at +0.40 eV."]}, "run_times": {"this_property": ["Our DFT code, r²SCAN single point with density of states, 2 runs (19 atoms, 5×5×5 k-mesh, 9×9×9 k-mesh for the density of states): 39 to 82 s each on 16 vCPUs.", "Of these, the runs added for the analysis of the shells (methods run: r²SCAN) used 10 vCPU-minutes.", "Of these, the runs added for the analysis of the Fermi level (methods run: r²SCAN) used 22 vCPU-minutes.", "A calculation may also rest on runs that weren't added for it."]}}